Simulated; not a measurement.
{"formula": "Ba9In4N", "space_group": "I4/m", "property": "magnetic ground state among collinear orders", "method": {"name": "r²SCAN", "program": "dft", "known_error": "On metals with no moment on V to Ni or in an f shell in our tests, it told rightly whether a magnet has a net moment or is an antiferromagnet in 4 of 7, gave moments to 7 of 18 that have no magnetic order, and made weak magnets' moments several times too large. Its competing phases and elements may have used any of our builds. Put on one zero, their energies agreed within 0.13 meV per atom in nine of ten, but about one magnetic run in fifty ended in another state."}, "notes": ["The moments are spins alone, and a site's is that within a sphere whose radius is about 0.4 of its atom's shortest bond."], "caution": "Some of these results are doubtful; see the notes after them.", "structure": {"cell": {"a": 14.096, "c": 5.958}, "sites": [["Ba", "2a", 0, 0, 0], ["Ba", "8h", 0.1126, 0.3614, 0], ["Ba", "8h", 0.3331, 0.5898, 0], ["In", "8h", 0.1123, 0.7583, 0], ["N", "2b", 0, 0, 0.5]], "relaxed_in": "r²SCAN", "starting_structure": "a calculated one, made by putting other elements into a structure from the Materials Project or the Crystallography Open Database and relaxing it with the learned potential PET-OMat"}, "values": {"magnetic_order": "antiferromagnetic", "kind_of_order_is_decided_in_this_method": true, "net_moment_μB_per_formula_unit": 0.0, "site_moments_μB": {"In": [0.24, -0.24]}, "list_of_orders": [{"order": "the ground state's order (spins opposed in none of the In–In pairs at 4.98 Å and all at 5.28 Å)", "energy_meV_per_magnetic_atom": -7.2}, {"order": "spins opposed in none of the In–In pairs at 4.98 Å and half at 5.28 Å", "energy_meV_per_magnetic_atom": -7.0}, {"order": "spins opposed in all of the In–In pairs at 4.98 Å and half at 5.28 Å", "energy_meV_per_magnetic_atom": -2.7}, {"order": "spins opposed in all of the In–In pairs at 4.98 Å and all at 5.28 Å", "energy_meV_per_magnetic_atom": -2.6}, {"order": "parallel spins", "energy_meV_per_magnetic_atom": 0}]}, "ground_state": {"method": "r²SCAN", "program": "dft", "energy_above_hull_meV_per_atom": 18}, "notes_on_the_results": {"notes": ["By their coarse meshes of k-points, the list's energies can be several meV off.", "Spins are parallel out to 4.90 Å, and opposed in all of the In–In pairs at 5.31 Å and in none at 5.96 Å. The spins form (110) layers 2.2 to 2.9 Å apart, two up and two down. DFT often gives a metal weak moments that the real one lacks, so this one's may not be real.", "This is the lowest state found from 11 collinear starts. The list's distances and energies, per In, are from rougher runs with fewer k-points, on the structure relaxed from parallel spins. With the two compared states relaxed and with the full k-points, this state lies 11.1 meV per In below parallel spins. The list leaves out the state without moments, which lies at +2.3."]}}